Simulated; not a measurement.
{"series": "Knocking Hf, kicked with one shared ligand, off amorphous HfO₂ with 6.7 OH per nm², along the normal, after a modification (OH replaced by Br)", "what_changes": "the coverage, and with it the site", "about": "These values are gathered from the members' own records, and the series may have further members that aren't given here. A pair of members is compared in the methods that have both. The methods disagree on it if two put it in opposite orders, each by more than any stated margin, and it's otherwise too close to tell if one is within that margin. Signs are counted likewise. A percentage is null where the mean size is within the margin. Agreement between methods doesn't show that they're right.", "quantities": [{"quantity": "the least kick that takes it off, in eV", "methods_and_checks": ["Molecular dynamics in r²SCAN in VASP, on few k-points, with each threshold found to within 3%. Where surfaces are compared, each has one site, chosen for its few bonds to the host, and beside a foreign atom if any is. It needn't be the easiest site. A group's atoms all get the same velocity, and the threshold for a recoil of just one of them could be quite different. A sample was searched again in other functionals. Three thresholds in r²SCAN were checked against electron-beam damage. A threshold's largest part is the energy to free an atom, which was checked by 24 elements' cohesive energies, without zero-point or spin–orbit terms. In r²SCAN those are a mean of 0.36 eV (6%) off, and the differences between elements 0.51 eV (25%), of which 94% have the right sign. The three thresholds meet the marks that were set beforehand, and those differences miss theirs, of 20%. Neither check has a surface of this sort, so it's unchecked."], "members": [{"member": "4 in the cell, or 3.3 per nm²: HfBr from atom 82, with 7 bonds to Br, Hf and O", "note": "HfBr₂(OH)₂ leaves. Its own record lists doubts.", "r²SCAN": 14.8}, {"member": "6 in the cell, or 5.0 per nm²: HfBr from atom 82, with 7 bonds to Br, Hf and O", "note": "HfBr₂O leaves. It probably has to squeeze past another atom. Its own record lists doubts.", "r²SCAN": 22.7}, {"member": "8 in the cell, or 6.7 per nm²: HfBr from atom 80, with 6 bonds to Br, Hf and O", "note": "Hf₂Br₄O₂ leaves. It probably has to squeeze past another atom. After a weaker kick it comes back while moving fast sideways, and might then bounce off. Its own record lists doubts.", "r²SCAN": 24.5}]}, {"quantity": "the frozen removal energy, in eV", "methods_and_checks": ["In VASP, on few k-points. The energy to take the kicked atoms far away with every atom frozen, theirs and the slab's, as single points on the r²SCAN structure. The slab and the free atoms are each neutral, and each the lowest that a few starting spins led to. The other methods start from r²SCAN's electronic states, and only rVV10 has long-range dispersion. Nothing relaxes, so it's more than a desorption energy. It can't be measured."], "members": [{"member": "4 in the cell, or 3.3 per nm²: HfBr from atom 82, with 7 bonds to Br, Hf and O", "note": "Its own record lists doubts.", "r²SCAN": 20.76, "r²SCAN+rVV10": 21.24, "PBEsol": 20.61, "RPBE": 18.03, "HSE06": 20.82}, {"member": "6 in the cell, or 5.0 per nm²: HfBr from atom 82, with 7 bonds to Br, Hf and O", "note": "Its own record lists doubts.", "r²SCAN": 20.04, "r²SCAN+rVV10": 20.57, "PBEsol": 19.85, "RPBE": 17.27, "HSE06": 20.16}, {"member": "8 in the cell, or 6.7 per nm²: HfBr from atom 80, with 6 bonds to Br, Hf and O", "note": "Its own record lists doubts.", "r²SCAN": 19.73, "r²SCAN+rVV10": 20.23, "PBEsol": 19.46, "RPBE": 17.14, "HSE06": 19.69}], "agreement": {"margin": 0.1, "all methods": {"on_each_member's_sign": {"agree": 3, "disagree": 0}, "on_each_pair's_order": {"agree": 3, "disagree": 0}}, "r²SCAN+rVV10 against r²SCAN": {"on_each_member's_sign": {"agree": 3, "disagree": 0}, "on_each_pair's_order": {"agree": 3, "disagree": 0}, "mean_difference": 0.503, "mean_absolute_difference_as_percent_of_the_mean_size": 2.5, "mean_absolute_difference_in_changes_between_members_as_percent_of_their_mean_size": 4.9}, "PBEsol against r²SCAN": {"on_each_member's_sign": {"agree": 3, "disagree": 0}, "on_each_pair's_order": {"agree": 3, "disagree": 0}, "mean_difference": -0.203, "mean_absolute_difference_as_percent_of_the_mean_size": 1.0, "mean_absolute_difference_in_changes_between_members_as_percent_of_their_mean_size": 11.7}, "RPBE against r²SCAN": {"on_each_member's_sign": {"agree": 3, "disagree": 0}, "on_each_pair's_order": {"agree": 3, "disagree": 0}, "mean_difference": -2.7, "mean_absolute_difference_as_percent_of_the_mean_size": 13.4, "mean_absolute_difference_in_changes_between_members_as_percent_of_their_mean_size": 17.5}, "HSE06 against r²SCAN": {"on_each_member's_sign": {"agree": 3, "disagree": 0}, "on_each_pair's_order": {"agree": 3, "disagree": 0}, "mean_difference": 0.0467, "mean_absolute_difference_as_percent_of_the_mean_size": 0.4, "mean_absolute_difference_in_changes_between_members_as_percent_of_their_mean_size": 15.5}}}]}